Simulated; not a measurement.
{"formula": "Cs2MgH4", "space_group": "I4/mmm", "property": "refractive index and optical absorption", "method": {"name": "r²SCAN by independent particles, moved to HSE06's gap, without excitons, local fields, phonons or spin–orbit coupling", "program": "dft", "known_error": "In our tests on 54 crystals with direct gaps over 1.2 eV, it missed the refractive index measured below the gap by 3% on average, while Abbe numbers were about a quarter too high, and absorption near the edge was often only half the measured."}, "notes": ["The onsets share the error of HSE06's gap. In our tests on 150 semiconductors to which it gave 1 to 4 eV, HSE06 missed the measured gap by 0.3 eV on average, and was up to about 1 eV too narrow in ionic ones.", "Coordinates of k are in the reciprocal axes of the conventional cell.", "The remaining notes are on the crystal's structure and ground state.", "The measured crystal that matches it was made under high pressure, and may be only metastable at normal pressure.", "The gap in r²SCAN is typically 20 to 30% too narrow, by our tests."], "structure": {"cell": {"a": 4.291, "c": 14.844}, "sites": [["Cs", "4e", 0, 0, 0.3535], ["Mg", "2a", 0, 0, 0], ["H", "4c", 0, 0.5, 0], ["H", "4e", 0, 0, 0.1305]], "relaxed_in": "r²SCAN", "starting_structure": "a measured one, of the deuterated compound, from the Crystallography Open Database"}, "values": {"refractive_index_at_long_wavelengths": 1.82, "electronic_permittivity": 3.32, "refractive_index_at_589_nm": 1.88, "refractive_index_at_589_nm_by_polarisation": {"across c": 1.88, "along c": 1.87}, "birefringence_at_long_wavelengths": 0.015, "birefringence_at_589_nm": 0.016, "abbe_number": 21, "onset_of_direct_absorption_at_1_per_μm_eV": 4.26, "onset_above_band_gap_eV": 0.27, "onset_of_direct_absorption_at_10_per_μm_eV": 4.83, "direct_absorption_at_589_nm_per_μm": 0, "efficiency_of_an_ideal_solar_cell_0.5_μm_thick_by_direct_absorption_percent": 0.0}, "ground_state": {"method": "r²SCAN", "program": "dft", "energy_above_hull_meV_per_atom": 6, "magnetic_order": "none"}, "notes_on_the_results": {"notes": ["Every transition is moved up by 0.49 eV, which makes the least direct gap 4.24 eV, as in HSE06. The band gap in HSE06 is 3.99 eV, and without phonons nothing is absorbed between the two.", "The transition across r²SCAN's least direct gap, at a point near k = (0.5, 0, 0), is weak: its Kane energy 2|p|²/m is 0.54 eV, as a mean over polarisations (0.00 across c and 1.6 along c). The first transition at that point whose mean Kane energy is 1 eV or more lies 0.59 eV higher.", "The polarisations' onsets lie close together: their spread, from where one reaches 1 per μm to where all do, is 0.06 eV.", "Up to 11 eV, the mean ε₂, smoothed, has a peak of 5.8 at 6.3 eV."]}, "run_times": {"this_property": ["HSE06 single point with band energies (7 atoms, 75 k-points, bands at 7 k-points): 11 s on 16 vCPUs (AMD EPYC).", "r²SCAN single point with independent-particle optics, 2 runs (7 atoms, 147 k-points): 5 s (1 k-point for the optics, 15 empty bands) and 17 s (28 empty bands) on 4 vCPUs (AMD EPYC).", "Together these used 4.4 vCPU-minutes."]}}